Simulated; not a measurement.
{"formula": "Sr2ZnTeS5", "space_group": "Cmc2_1", "property": "dielectric response", "method": {"name": "r²SCAN perturbation theory, at 0 K", "program": "dft", "known_error": "In our tests against measurements, in r²SCAN, electronic permittivities of main-group and closed-shell compounds were typically 4% too high (65 crystals)."}, "notes": ["In our tests on crystals that have gaps under 1.5 eV and no Pb or Bi, the electronic permittivity was up to 40% off.", "The indices and the reflectance, at normal incidence, hold well below the gap and above the vibrations, and the polarisability is by Clausius and Mossotti's relation. A single permittivity is a mean over directions, and the single index and the reflectance follow from the mean electronic permittivity. The principal indices are listed lowest first, and the birefringence is their spread.", "Tensors have x along a and y in the plane of a and b, and a Born tensor is that of the atom at its site's listed position, with a row for each direction of the field. An element's sites are numbered in the structure's order.", "The listed frequencies are harmonic, at Γ and transverse, with each degenerate set given once, and a negative one is imaginary. Stability away from Γ wasn't calculated.", "The values leave out spin–orbit coupling."], "caution": "Some of these results are doubtful; see the notes after them.", "values": {"static_permittivity": null, "electronic_permittivity": 7.97, "ionic_permittivity": null, "refractive_index": 2.82, "principal_refractive_indices": [2.616, 2.638, 3.181], "birefringence": 0.565, "reflectance_below_the_gap": 0.228, "electronic_polarisability_Å3_per_formula_unit": 36.0, "static_permittivity_tensor": null, "electronic_permittivity_tensor": [[10.1, 0, 0], [0, 6.84, 0], [0, 0, 6.96]], "born_charges_e": [{"site": "Sr1", "mean": 2.82, "tensor": [[2.4, 0, 0], [0, 3.21, 0.35], [0, 0.27, 2.86]]}, {"site": "Sr2", "mean": 2.7, "tensor": [[2.51, 0, 0], [0, 2.67, -0.37], [0, 0.19, 2.92]]}, {"site": "Zn", "mean": 1.91, "tensor": [[2.19, 0, 0], [0, 2.0, 0.65], [0, 0.59, 1.55]]}, {"site": "Te", "mean": 5.98, "tensor": [[10.17, 0, 0], [0, 4.98, 0.26], [0, 0.06, 2.81]]}, {"site": "S1", "mean": -2.52, "tensor": [[-2.25, 0, 0], [0, -3.74, -0.24], [0, -0.23, -1.58]]}, {"site": "S2", "mean": -3.08, "tensor": [[-5.53, 0, 0], [0, -1.21, 0.18], [0, 0.23, -2.5]]}, {"site": "S3", "mean": -3.29, "tensor": [[-5.81, 0, 0], [0, -1.66, -0.11], [0, -0.43, -2.41]]}, {"site": "S4", "mean": -2.2, "tensor": [[-1.58, 0, 0], [0, -3.5, -0.02], [0, -0.12, -1.52]]}, {"site": "S5", "mean": -2.33, "tensor": [[-2.1, 0, 0], [0, -2.74, -0.08], [0, -0.21, -2.14]]}], "infrared_active_frequencies_cm-1": [-137, 38, 56, 59, 67, 70, 76, 83, 83, 85, 92, 100, 104, 107, 108, 111, 138, 148, 158, 169, 172, 175, 180, 197, 203, 210, 215, 217, 222, 229, 231, 249, 251, 256, 261, 263, 279, 280, 296, 301, 321, 338], "permittivity_that_each_adds": null, "other_optical_frequencies_cm-1": [-60, 63, 77, 92, 113, 183, 216, 223, 280], "highest_polar_longitudinal_frequency_cm-1": 341}, "structure": {"cell": {"a": 3.979, "b": 17.471, "c": 12.392}, "sites": [["Sr", "4a", 0, 0.097, 0], ["Sr", "4a", 0, 0.1228, 0.3706], ["Zn", "4a", 0, 0.4418, 0.227], ["Te", "4a", 0, 0.2192, 0.6524], ["S", "4a", 0, 0.056, 0.6275], ["S", "4a", 0, 0.2717, 1.0027], ["S", "4a", 0, 0.3004, 0.2953], ["S", "4a", 0, 0.3601, 0.6782], ["S", "4a", 0, 0.499, 0.3913]], "relaxed_in": "r²SCAN", "starting_structure": "a calculated one from the Alexandria database"}, "ground_state": {"method": "r²SCAN", "program": "dft", "energy_above_hull_meV_per_atom": 52, "magnetic_order": "none"}, "notes_on_the_results": {"notes": ["The least direct gap is only 1.02 eV in r²SCAN, whose gaps are usually too narrow, so the electronic permittivity and the figures that grow with it may be too large. In our tests r²SCAN's ε∞ was 7% above measurement in GaAs, but 29% in Cu₂O, whose band edge has d states.", "The static permittivity is too unsure to count as a result. A vibration at Γ is imaginary, at 137i cm⁻¹, so in r²SCAN the crystal would distort, unless zero-point motion or heat holds it. The ions' response holds only at a minimum. Moving the atoms along the vibration at 137i cm⁻¹ would lower the space group to Cc. From the electrons and the real vibrations alone, the static permittivity would be 14.6 along a, 21.7 along b and 24.3 along c, with a mean of 20.2. That leaves out a polar vibration that came out imaginary or at zero, so a real crystal's value may be far higher for a field along that vibration's dipole.", "The lowest optical vibration's kinetic energy is 65% S and 34% Te, and the highest one's 70% S and 29% Zn.", "By site, the lowest vibration's kinetic energy is 35% S3, 34% Te and 31% S2.", "The remaining notes are on the crystal's structure and ground state.", "Without spin–orbit coupling, a narrow gap in r²SCAN of a compound of Sb, Te, Hg or Tl can be too wide as well as too narrow."]}, "run_times": {"this_property": ["r²SCAN DFPT Γ-point phonons, permittivity and Born charges with their ground state (18 atoms, 81 k-points, 300-point k-mesh for the density and further k-points of its own for the field's response): 7.5 min on 16 vCPUs (Intel Xeon)."]}}